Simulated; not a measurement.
{"formula": "LiSn2As2", "space_group": "R-3m", "property": "relaxed structure and ground state", "method": {"name": "rev-vdW-DF2", "program": "VASP 6.6.1", "in_general": "The crystal is relaxed with density functional theory in VASP, a plane-wave PAW code, using rev-vdW-DF2, a nonlocal van der Waals functional, with spin. DFT starts from a learned potential's guess (PET-MAD or PET-OMat) where that lies near the starting structure, and from the starting structure too where the guess goes far. A few collinear magnetic orders are tried wherever a moment survives, and the relaxation keeps the starting symmetry unless such an order lowers it. All this is at 0 K, for perfectly ordered crystals, without zero-point energy, spin–orbit coupling or a Hubbard U. VASP gives the energies, forces and stresses, and our own optimiser moves the atoms and the cell, with the stress corrected for the finite cutoff.", "caveats": ["The real crystal has Sn in place of some of this Li. This is the ideal LiSn₂As₂."]}, "structure": {"cell": {"a": 4.022, "c": 25.344}, "sites": [["Li", "3a", 0, 0, 0], ["Sn", "6c", 0, 0, 0.2149], ["As", "6c", 0, 0, 0.396]], "relaxed_in": "rev-vdW-DF2", "starting_structure": "a calculated one, made by putting other elements into a structure from the Materials Project or the Crystallography Open Database and relaxing it with the learned potential PET-OMat", "before_relaxation": {"space_group": "R-3m", "cell": {"a": 4.015, "c": 26.041}, "sites": [["Li", "3a", 0, 0, 0], ["Sn", "6c", 0, 0, 0.2144], ["As", "6c", 0, 0, 0.3977]]}}, "values": {"volume_Å3_per_atom": 23.67, "density_g_per_cm3": 5.53, "formation_energy_eV_per_atom": -0.28, "band_gap_eV": 0.0, "magnetic_order": "none"}, "notes_on_the_results": {"notes": ["Relaxed LiSn₂As₂: space group R-3m, 5 atoms in the primitive cell, 23.67 Å³ per atom, 5.53 g/cm³", "Neighbours: Li has 6 As at 2.81 Å [LiAs₆ octahedron]. Sn has 3 As at 2.72 Å and 3 Sn at 3.37 Å. As has 3 Sn at 2.72 Å and 3 Li at 2.81 Å. The shortest Li–Sn distance is 3.79 Å.", "The strongest bonds, judged by their lengths, form layers, and the shortest contact between those is Sn–Sn at 3.37 Å.", "Formation energy: −0.280 eV per atom, from bcc Li (space group Im-3m), grey Sn (space group Fd-3m) and grey As (space group R-3m).", "Magnetism: no moments survive from a start with parallel spins.", "Band gap (rev-vdW-DF2): none, so it is a metal. The density of states at the Fermi level, averaged over about 0.1 eV, is 0.33 per eV per atom."]}, "run_times": {"this_calculation": ["The learned potential PET-MAD, first guess at the structure, which DFT may not use (5 atoms): 10 s on 4 vCPUs (Intel Xeon).", "VASP, rev-vdW-DF2 single point (5 atoms, 49 k-points, spin-polarised, light settings): 22 s on 16 vCPUs (AMD EPYC).", "The learned potential PET-OMat, finite-difference Hessian to precondition DFT's relaxation, 2 runs (5 atoms): 8 s each on 4 vCPUs (AMD EPYC).", "VASP, rev-vdW-DF2 relaxation, 2 runs (5 atoms, 4 steps): 1.8 min (200 k-points) and 5.0 min (400 k-points) on 16 vCPUs.", "VASP, rev-vdW-DF2 single point with band energies (5 atoms, 400 k-points, bands at 150 k-points): 69 s on 16 vCPUs (Intel Xeon).", "Together these used 2.3 vCPU-hours."]}}